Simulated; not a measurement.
{"formula": "Sr2InF7", "space_group": "P2_1/c", "property": "lattice thermal conductivity", "of": {"temperature_K": 300}, "method": {"name": "the phonons' Boltzmann equation with three-phonon, four-phonon and isotope scattering, and wave-like tunnelling between branches, on forces from r²SCAN", "program": "The DFT code, phono3py 4.13 and FourPhonon 1.3, with our own scripts for the force constants", "known_error": "In our test of r²SCAN near 300 K on 7 crystals with such strongly damped phonons, it was typically a factor of 1.4 from the measured value, and mostly too low."}, "notes": ["The conductivity is a mean over directions, for the perfect lattice as it is at 0 K, whether or not that survives to this temperature.", "The force constants were fitted to the forces in 70 randomly displaced supercells, with Born charges found by perturbation theory with r²SCAN.", "The strongest bonds set the cubic forces' share, which says little of a loosely held atom.", "The carriers' medians are weighted by the heat that each mode carries, and that of the free path needn't be the product of the other two. These medians follow whichever modes still carry the heat, so more scattering can raise them.", "Branches are counted from the lowest at each wavevector.", "The phonons' mesh has 105 wavevectors, and a listed mode's share of the heat is that of all its equivalent wavevectors together. The modes nearest Γ also stand for the longer waves that the mesh misses, so their shares, and those of the lowest frequencies, depend on the mesh.", "Tunnelling between branches is in the conductivity, and is left out of the shares of the heat and of the medians.", "An element's sites are numbered in the order in which the structure lists them.", "Wavevectors q are in the reciprocal axes of the conventional cell.", "The remaining notes are on the crystal's structure and ground state.", "The gap of a halide in r²SCAN is typically 25 to 35% too narrow, by our tests."], "caution": "Some of these results are doubtful; see the notes after them.", "structure": {"cell": {"a": 5.46, "b": 12.288, "c": 8.302, "beta": 90.65}, "sites": [["Sr", "4e", 0.2366, 0.0622, 0.3244], ["Sr", "4e", 0.2359, 0.7211, 0.4457], ["In", "4e", 0.2795, 0.1251, 0.7874], ["F", "4e", 0.0126, 0.2448, 0.3065], ["F", "4e", 0.0139, 0.1043, 0.5899], ["F", "4e", 0.2003, 0.5419, 0.2879], ["F", "4e", 0.2079, 0.1414, 0.0348], ["F", "4e", 0.368, 0.5729, 0.6256], ["F", "4e", 0.4941, 0.1042, 0.5745], ["F", "4e", 0.4947, 0.229, 0.2981]], "relaxed_in": "r²SCAN", "starting_structure": "a measured one from the Crystallography Open Database"}, "values": {"conductivity_W_per_m_K": 1.7, "conductivity_by_axis_W_per_m_K": {"a": 1.7, "b": 1.6, "c": 1.8}, "isotopically_pure_conductivity_W_per_m_K": 1.7, "conductivity_in_100_nm_grains_W_per_m_K": 1.5, "conductivity_by_axis_within_one_100_nm_grain_W_per_m_K": {"a": 1.5, "b": 1.4, "c": 1.5}, "frequency_below_which_heat_is_carried_in_100_nm_grains_cm-1": {"50%": 52, "90%": 173}, "percent_of_heat_by_the_lowest_three_branches_in_100_nm_grains": 57, "lattice_thermal_diffusivity_mm2_per_s": 0.64, "isochoric_heat_capacity_MJ_per_m3_K": 2.62, "heat_carriers": {"median_free_path_nm": 14, "median_speed_km_per_s": 2.6, "median_lifetime_ps": 4.5, "percent_of_heat_capacity_that_carries_half_the_heat": 0.56}, "frequency_below_which_heat_is_carried_cm-1": {"50%": 46, "90%": 143}, "percent_of_heat_by_frequency_cm-1": {"0 to 50": 54, "50 to 100": 30, "100 to 150": 6, "150 to 200": 2, "200 to 250": 2, "250 to 300": 2, "over 300": 3}, "percent_of_heat_by_branch": {"1": 23, "2": 24, "3": 15, "4": 4, "5": 9, "6": 2, "7 to 120": 22}, "modes_that_carry_the_most_heat": [{"branch": 3, "at": "q = (0, 0, 1/5)", "equivalent_wavevectors": 2, "frequency_cm-1": 40, "speed_km_per_s": 4.7, "lifetime_ps": 8.2, "percent_of_heat": 3.9}, {"branch": 3, "at": "q = (1/7, 0, 0)", "equivalent_wavevectors": 2, "frequency_cm-1": 35, "speed_km_per_s": 3.8, "lifetime_ps": 10.0, "percent_of_heat": 3.4}, {"branch": 2, "at": "q = (0, 0, 1/5)", "equivalent_wavevectors": 2, "frequency_cm-1": 24, "speed_km_per_s": 2.9, "lifetime_ps": 18, "percent_of_heat": 3.4}, {"branch": 2, "at": "q = (1/7, 0, 0)", "equivalent_wavevectors": 2, "frequency_cm-1": 26, "speed_km_per_s": 2.9, "lifetime_ps": 16, "percent_of_heat": 3.3}, {"branch": 2, "at": "q = (0, 1/3, 0)", "equivalent_wavevectors": 2, "frequency_cm-1": 26, "speed_km_per_s": 2.8, "lifetime_ps": 15, "percent_of_heat": 3.3}, {"branch": 5, "at": "q = (0, 1/3, 1/5)", "equivalent_wavevectors": 4, "frequency_cm-1": 60, "speed_km_per_s": 4.1, "lifetime_ps": 4.6, "percent_of_heat": 3.2}, {"branch": 1, "at": "q = (0, 0, 1/5)", "equivalent_wavevectors": 2, "frequency_cm-1": 22, "speed_km_per_s": 2.7, "lifetime_ps": 20, "percent_of_heat": 3.2}, {"branch": 1, "at": "q = (1/7, 0, 0)", "equivalent_wavevectors": 2, "frequency_cm-1": 25, "speed_km_per_s": 2.8, "lifetime_ps": 15, "percent_of_heat": 2.9}], "heat_capacity_weighted_anharmonic_linewidth_percent_of_frequency": 4.8, "cubic_forces_at_classical_thermal_displacements_percent_of_harmonic": 21, "four_phonon_percent_of_heat_carrying_phonons_scattering": 8, "tunnelling_percent_of_conductivity": 34}, "ground_state": {"method": "r²SCAN", "program": "dft", "energy_above_hull_meV_per_atom": 0, "magnetic_order": "none"}, "notes_on_the_results": {"notes": ["The conductivity would be 7% higher without four-phonon scattering, and unchanged in the relaxation-time approximation.", "Our own correction for the longest sound waves, which phono3py's mesh samples poorly, gives 13% of the conductivity.", "The grains' walls are taken to scatter every phonon. The conductivity in grains includes 0.58 W/(m K) of tunnelling, which was calculated again with the walls' scattering added to the modes' widths. The values by axis within one grain include tunnelling.", "Tunnelling isn't calculated again for the mean values without four-phonon scattering and with one isotope of each element, but is held at 0.58 W/(m K).", "By the fitted force constants, the lowest optical mode at Γ is 65 cm⁻¹, moving the atoms mostly along c, with 37% of its kinetic energy on In, 36% on Sr (27% on Sr2) and 27% on F; and the lowest mode of the waves that double the cell, at q = (0, 1/2, 0), is 36 cm⁻¹, moving the atoms mostly along c, with 41% of its kinetic energy on Sr (21% on Sr1 and 20% on Sr2), 31% on F and 29% on In. Under 40 cm⁻¹ the fit can be off by tens of cm⁻¹, and can hide a weak instability. A mode can be low because its atoms are heavy, so these shares needn't show which atom is held most loosely.", "At 300 K its phonons are strongly damped. Heat then also shifts their frequencies, which is left out, and can change the value by a third or more.", "A separate calculation of its harmonic spectrum, by frozen waves, found no imaginary mode at its own wavevectors."]}, "run_times": {"this_property": ["Drawing of randomly displaced supercells: 8 s on 4 vCPUs (AMD EPYC).", "r²SCAN single point, 74 runs: from 11 s (120 atoms, 2 k-points) to 48 s (200 atoms, 4 k-points) on 16 vCPUs (AMD EPYC), summing to 27 min.", "r²SCAN DFPT permittivity and Born charges with their ground state (40 atoms, 24 k-points, further k-points of its own for the field's response): 5 s on one H100 GPU.", "phono3py and FourPhonon, phonon Boltzmann transport with three-phonon scattering and randomly sampled four-phonon processes, after a fit of force constants to given forces (40 atoms, 105 three-phonon q-points): 20 min on 16 vCPUs (AMD EPYC).", "Together these used 12 vCPU-hours and 5 s of an H100."]}}